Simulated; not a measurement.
{"formula": "Bi2Fe4O9", "space_group": "Pbam", "property": "band gap and magnetic moments under pressure", "method": {"name": "r²SCAN+U (U = 2.5 eV on Fe), from cells of slightly less and more volume with the shape and atoms relaxed, at 0 K", "program": "dft", "known_error": "In our tests of r²SCAN on nine mostly stiff crystals without moments, the gap's dE/d ln V was on average 1.0 eV from the measured one and its dE/dP 7 meV per GPa, though a soft crystal's error per GPa can be many times that, and those tests say nothing of a magnet's slopes."}, "notes": ["The slopes leave out spin–orbit coupling, which can change them.", "The remaining notes are on the crystal's structure and ground state.", "A non-collinear magnetic order, of which none was calculated, may be lower.", "In our tests on oxides, the gap in r²SCAN with a U missed measured ones by 0.5 eV on average, and was about as often too wide as too narrow.", "r²SCAN+U can choose the wrong magnetic order, or give one to a crystal that really has none."], "caution": "Some of these results are doubtful; see the notes after them.", "values": {"gap_slope_with_pressure_meV_per_GPa": -10.4, "gap_slope_with_log_volume_eV": 0.91, "least_direct_gap_slope_with_log_volume_eV": 0.78, "log_moment_slope_with_log_volume": 0.06, "hydrostatic_bulk_modulus_GPa": 87.0}, "measured": ["Measured: bulk modulus 74 GPa (X-ray diffraction in a diamond anvil cell)."], "structure": {"cell": {"a": 8.034, "b": 8.462, "c": 6.036}, "sites": [["Bi", "4g", 0.1795, 0.3245, 0], ["Fe", "4e", 0, 0, 0.2592], ["Fe", "4h", 0.1474, 0.6638, 0.5], ["O", "2d", 0, 0.5, 0.5], ["O", "4g", 0.1504, 0.0692, 0], ["O", "4h", 0.1339, 0.0932, 0.5], ["O", "8i", 0.1304, 0.7939, 0.2415]], "relaxed_in": "r²SCAN+U (U = 2.5 eV on Fe)", "starting_structure": "a measured one from the Crystallography Open Database"}, "ground_state": {"method": "r²SCAN+U", "program": "dft", "energy_above_hull_meV_per_atom": 0, "band_gap_eV": 2.6, "band_gap_with_spin_orbit_eV": 2.54, "magnetic_order": "antiferromagnetic"}, "notes_on_the_results": {"notes": ["With 2% less and more volume (steps of 0.02 in ln V), and the shape and atoms relaxed, in the same magnetic order, the pressure changes by +1.79 and −1.69 GPa, which is a bulk modulus of 87.0 GPa. Each 1% of volume changes a by 0.52%, b by 0.26% and c by 0.22%.", "The r²SCAN+U gap changes by −21 meV when squeezed and by +16 meV when stretched, so dE/d ln V is 0.91 eV and dE/dP is −10.4 meV per GPa.", "The least direct gap changes by −18 meV when squeezed and by +13 meV when stretched, so its dE/d ln V is 0.78 eV and its dE/dP is −9.0 meV per GPa.", "The integral of the spin density's size, which is 1.20 μB per atom, changes by −0.12% when squeezed and by +0.13% when stretched, so d ln m/d ln V is 0.06.", "A slope of under 1 eV in the volume is within the method's error, so even its sign is unsure.", "The remaining notes are on the crystal's structure and ground state.", "In its magnetic order, a distortion shifts atoms by up to 0.01 Å, which is averaged out in the structure that is given."]}, "run_times": {"this_property": ["r²SCAN+U relaxation in a fixed cell, 6 runs (60 atoms, 54 k-points, spin-polarised): from 15 min (3 steps) to 39 min (9 steps) on 16 vCPUs (AMD EPYC), summing to 2.3 h.", "r²SCAN+U single point with band energies, 3 runs (60 atoms, 54 k-points, bands at 28 k-points, spin-polarised): 9.9 to 19 min each on 16 vCPUs, summing to 39 min.", "Together these used 48 vCPU-hours."]}}